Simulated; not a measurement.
{"formula": "Li3MnV(PO4)2F2", "space_group": "P-1", "property": "relaxed structure and formation energy", "method": {"name": "r²SCAN+U (U = 1.7 eV on Mn and 1 eV on V)", "program": "dft", "known_error": "On oxides and halides with a U in our tests, it missed measured formation enthalpies by 0.03 eV per atom and volumes by 1% on average. Its competing phases and elements may have used any of our builds. Put on one zero, their energies agreed within 0.13 meV per atom in nine of ten, but about one magnetic run in fifty ended in another state."}, "notes": ["A learned potential took the relaxation's first steps, and DFT finished it. No distortion of lower symmetry was looked for, except any that an order of spins or orbitals brings, so the crystal may be unstable against one.", "The hull is built from a list of measured and predicted phases of these elements, in the same method. Most of those were relaxed by a learned potential and then loosely by DFT, which in a few left the potential's cell as it was.", "The energies of the metals with a U, and of O₂, F₂ and Cl₂, each have a shift that is fitted to measured formation enthalpies.", "In our tests on fluorides of Cr and Co, the method favoured the metal's higher valence by about 0.2 eV per metal atom, which bears on the energy above the hull.", "A label such as Li1 counts that element's sites, in the structure's order.", "Its gap is called direct or indirect in the zone of the magnetic cell, which is twice as large as the crystal's primitive cell and folds its bands.", "In our tests on oxides, the gap in r²SCAN with a U missed measured ones by 0.5 eV on average, and was about as often too wide as too narrow.", "r²SCAN+U can choose the wrong magnetic order, or give one to a crystal that really has none."], "caution": "Some of these results are doubtful; see the notes after them.", "values": {"formation_energy_eV_per_atom": -2.67, "energy_above_hull_meV_per_atom": 36, "band_gap_eV": 1.34, "gap_is_direct": true, "least_direct_gap_eV": 1.34, "density_g_per_cm3": 3.26, "volume_Å3_per_atom": 10.61, "magnetic_order": "antiferromagnetic", "kind_of_order_is_decided_in_this_method": true, "net_moment_μB_per_formula_unit": 0.0, "dimensions_of_bonding": 3, "is_polar": false, "nearest_neighbours_Å": {"P–O": 1.52, "Li–F": 1.87, "V–O": 1.96, "Mn–O": 2.09}, "neighbours": {"Li1": "2 F at 2.00 Å and 4 O (2 at 2.01 and 2 at 2.24 Å) [LiF₂O₄ octahedron, uneven bonds, angles 84 to 96°]", "Li2": "1 F at 1.87 Å and 4 O at 1.98 to 2.24 Å", "Mn": "4 O (2 at 2.09 and 2 at 2.16 Å) and 2 F at 2.13 Å [MnO₄F₂ octahedron, angles 83 to 97°]", "V": "4 O (2 at 1.96 and 2 at 2.04 Å) and 2 F at 2.02 Å [VO₄F₂ octahedron, angles 81 to 99°]", "P": "4 O at 1.52 to 1.57 Å", "O1": "1 P at 1.56 Å, 1 V at 1.96 Å and 1 Li at 1.98 Å", "O2": "1 P at 1.53 Å, 2 Li at 2.05 and 2.24 Å and 1 Mn at 2.16 Å", "O3": "1 P at 1.52 Å, 1 Li at 2.01 Å and 1 Mn at 2.09 Å", "O4": "1 P at 1.57 Å, 1 V at 2.04 Å and 2 Li at 2.06 and 2.24 Å", "F": "2 Li at 1.87 and 2.00 Å, 1 V at 2.02 Å and 1 Mn at 2.13 Å"}, "shortest_distances_of_other_pairs_Å": {"Li–Mn": 2.6, "Li–Li": 2.66, "Li–V": 2.98, "Mn–V": 3.66}, "lowest_mixture_of_other_formulas": [{"formula": "LiV(PO4)F", "space_group": "P-1", "share_of_atoms": 0.471, "formation_energy_eV_per_atom": -2.739, "structure_is_from": "the Materials Project"}, {"formula": "LiMnPO4", "space_group": "Pnma", "share_of_atoms": 0.412, "formation_energy_eV_per_atom": -2.533, "structure_is_from": "the Materials Project"}, {"formula": "LiF", "space_group": "Fm-3m", "share_of_atoms": 0.118, "formation_energy_eV_per_atom": -3.182, "structure_is_from": "the Materials Project"}], "energy_above_that_mixture_meV_per_atom": 36}, "structure": {"cell": {"a": 5.201, "b": 5.344, "c": 7.325, "alpha": 107.56, "beta": 107.47, "gamma": 96.55}, "sites": [["Li", "1a", 0, 0, 0], ["Li", "2i", 0.2467, 0.4088, 0.3534], ["Mn", "1d", 0.5, 0, 0], ["V", "1f", 0.5, 0, 0.5], ["P", "2i", 0.155, 0.3596, 0.739], ["O", "2i", 0.1422, 0.7607, 0.4254], ["O", "2i", 0.1546, 0.6571, 0.8357], ["O", "2i", 0.2169, 0.2167, 0.8919], ["O", "2i", 0.3641, 0.3324, 0.6218], ["F", "2i", 0.3434, 0.085, 0.2439]], "relaxed_in": "r²SCAN+U (U = 1.7 eV on Mn and 1 eV on V)", "before_relaxation": {"source": "a calculated one from the Alexandria database", "space_group": "P-1", "cell": {"a": 5.39, "b": 5.423, "c": 7.587, "alpha": 109.38, "beta": 108.83, "gamma": 94.14}, "sites": [["Li", "1a", 0, 0, 0], ["Li", "2i", 0.1981, 0.3741, 0.3693], ["Mn", "1d", 0.5, 0, 0], ["V", "1f", 0.5, 0, 0.5], ["P", "2i", 0.1428, 0.3538, 0.7462], ["O", "2i", 0.1565, 0.7414, 0.4066], ["O", "2i", 0.1663, 0.6593, 0.8446], ["O", "2i", 0.2045, 0.2093, 0.8924], ["O", "2i", 0.3267, 0.3027, 0.6188], ["F", "2i", 0.3526, 0.0946, 0.2486]]}}, "notes_on_the_results": {"notes": ["Through its 4 O and 2 F, Li1 shares faces with 2 Mn, edges with 2 Li, and corners with 2 V and 4 P. Through its 4 O and 1 F, Li2 shares edges with 2 Li, 2 V and 1 P, and corners with 2 Mn and 2 P. Through its 4 O and 2 F, Mn shares faces with 2 Li, and corners with 4 Li, 2 V and 4 P. Through its 4 O and 2 F, V shares edges with 4 Li, and corners with 2 Li, 2 Mn and 4 P. Through its 4 O, P shares an edge with 1 Li, and corners with 4 Li, 2 Mn and 2 V.", "The formation energy is relative to bcc Li, Mn's fitted energy, V's fitted energy, black P (measured enthalpies usually start from red P or else from white P, which lies higher), O₂'s fitted energy and F₂'s fitted energy.", "Another structure of this formula, one from the Materials Project in space group P1, is level with the crystal, and has nearly the same volume.", "Occupations of the d shells' natural orbitals, out of 1 for each spin, with U = 1.7 eV on Mn and 1 eV on V: Mn, majority 1.00 × 3, 0.99 × 2 and minority 0.09, 0.07, 0.03, 0.02 × 2; V, majority 0.99 × 2, 0.26, 0.17, 0.15 and minority 0.21, 0.16, 0.10, 0.07, 0.06.", "The electrons with a U may settle in several states, and this is the lowest that a search found in this cell."]}, "run_times": {"relaxation_and_ground_state": ["The learned potential PET-OMat, first guess at the structure, which DFT may not use (17 atoms): 9 s on 4 vCPUs (Intel Xeon).", "r²SCAN+U single point, 17 runs (spin-polarised): from 9 s (34 atoms, 20 k-points, light settings) to 52 s (17 atoms, 245 k-points) on 16 vCPUs (Intel Xeon), summing to 6.1 min.", "r²SCAN+U single point, 5 runs (17 atoms, spin-polarised, light settings): from 23 s (45 k-points) to 28 s (48 k-points) on 4 vCPUs (Intel Xeon), summing to 2.1 min.", "r²SCAN+U search for the lowest filling of the orbitals, 2 runs (spin-polarised, light settings): 48 s (34 atoms, 8 k-points) and 67 s (17 atoms, 18 k-points) on 4 vCPUs (Intel Xeon).", "r²SCAN+U relaxation (17 atoms, 60 k-points, spin-polarised, 10 steps): 33 s on 16 vCPUs (Intel Xeon).", "r²SCAN+U single point with band energies, 2 runs (34 atoms, 120 k-points, spin-polarised): 60 s (bands at 32 k-points) and 69 s (bands at 116 k-points) on 16 vCPUs (Intel Xeon).", "Together these used 2.6 vCPU-hours."]}}